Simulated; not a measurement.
{"material": "amorphous Ge₁₇Te₄₅Se₃₈", "nominal_atomic_percent": {"Ge": 17.0, "Se": 38.0, "Te": 45.0}, "how_its_cells_were_made": "A learned potential (a NEP) cooled 6 melts of about 100 atoms (starting temperature 1200 K) at 0.7 K/ps, under 0.3 GPa, and another, PET-MAD, annealed them. VASP, in r²SCAN+rVV10 without spin, then relaxed each glass's atoms and volume at 0 K. The melts were cooled under a load, which was chosen to bring six trial glasses near their measured densities. So fast a quench leaves more disorder than a real glass has, and the composition may really crystallise or unmix.", "cell": "Number 5 of 6. One cell's values scatter about the glass's.", "atoms_in_the_cell": {"Ge": 17, "Se": 38, "Te": 45}, "structure": {"method": "A learned potential's quench, last relaxed in r²SCAN+rVV10 by our DFT code.", "cubic_cell_side_angstrom": 14.899, "positions_angstrom": {"Ge": [[14.53, 11.77, 9.42], [2.76, 3.54, 9.0], [8.98, 12.37, 14.82], [5.07, 8.43, 0.13], [6.86, 7.71, 11.82], [8.53, 7.23, 9.3], [4.18, 12.92, 3.18], [4.74, 1.58, 4.38], [7.57, 5.99, 5.75], [11.09, 12.58, 8.89], [6.63, 10.86, 2.03], [4.25, 4.29, 5.79], [5.37, 11.39, 8.39], [5.41, 11.84, 0.14], [3.1, 12.41, 10.43], [12.87, 9.16, 14.84], [12.78, 12.72, 14.14]], "Se": [[14.61, 14.06, 9.01], [3.01, 3.18, 4.06], [9.71, 14.47, 0.85], [4.88, 3.03, 9.93], [13.96, 14.31, 12.83], [1.4, 4.07, 10.95], [5.57, 8.77, 2.44], [6.37, 12.33, 3.85], [3.85, 10.29, 14.15], [2.96, 5.38, 7.46], [7.04, 12.43, 13.43], [8.91, 12.57, 9.94], [5.03, 11.02, 10.71], [14.24, 7.92, 11.21], [8.38, 5.93, 11.3], [7.76, 9.28, 10.27], [12.38, 11.03, 10.18], [10.37, 2.82, 12.9], [9.52, 1.12, 8.08], [11.92, 6.1, 9.38], [11.84, 9.36, 2.02], [14.36, 10.95, 14.41], [1.18, 11.23, 11.17], [8.63, 7.84, 4.76], [11.47, 8.52, 13.02], [4.26, 13.77, 0.92], [3.39, 12.78, 8.06], [6.95, 6.02, 8.01], [8.93, 10.66, 1.59], [5.64, 2.46, 6.42], [6.46, 1.57, 2.73], [7.23, 8.14, 14.13], [5.46, 5.94, 4.59], [4.59, 7.42, 11.28], [8.63, 3.95, 5.09], [14.47, 7.38, 0.41], [3.53, 14.49, 4.83], [10.61, 7.73, 8.28]], "Te": [[10.67, 3.78, 8.7], [8.01, 1.49, 10.2], [1.66, 6.87, 3.7], [8.36, 3.34, 14.57], [1.07, 7.56, 13.17], [2.28, 9.13, 8.15], [5.65, 3.64, 1.51], [14.33, 8.73, 3.13], [3.51, 6.31, 0.15], [10.98, 4.38, 5.97], [0.04, 10.32, 7.24], [14.82, 13.57, 5.9], [7.54, 12.81, 7.79], [4.62, 0.56, 9.08], [11.92, 13.44, 1.61], [0.33, 12.68, 3.2], [14.3, 2.82, 7.58], [10.65, 11.81, 12.92], [13.84, 0.92, 4.51], [13.14, 2.97, 14.25], [1.9, 1.46, 7.78], [11.96, 6.0, 13.37], [4.49, 5.19, 12.66], [4.37, 2.4, 14.26], [9.69, 0.48, 12.09], [3.27, 14.81, 11.48], [0.87, 3.42, 0.35], [8.14, 9.85, 6.36], [6.77, 1.25, 13.32], [13.97, 5.9, 6.66], [14.89, 4.8, 4.3], [11.99, 0.12, 8.84], [10.13, 13.29, 4.71], [11.24, 11.49, 6.51], [13.9, 3.33, 10.29], [11.13, 0.94, 5.13], [2.45, 11.0, 3.49], [12.59, 7.87, 5.12], [12.06, 2.58, 1.88], [12.08, 5.26, 2.58], [1.27, 7.06, 9.79], [5.32, 9.46, 6.67], [1.26, 14.03, 14.12], [10.17, 5.85, 0.54], [1.01, 0.88, 1.38]]}}, "density": {"method": "The volume that VASP's r²SCAN+rVV10 gave after the learned potential's quench.", "known_error": "It was about 4% under the measured density in 32 chalcogenide glasses and films.", "g_per_cm3": 5.01}, "thermal_conductivity": {"method": "Calculated by the harmonic theory of Allen and Feldman, in r²SCAN+rVV10 without spin, by our plane-wave PAW DFT code. That relaxed the cell's atoms again at its volume, to 0.003 eV/Å, and found its force constants by perturbation theory, at 300 eV and Γ. They were interpolated to 4×4×4 wavevectors. The long-ranged forces of the Born charges are left out in this cell, where the filled and empty levels at that k-point, which may be a defect's, lie within 0.5 eV, and the levels there are smeared by 0.05 eV. A mode's diffusivity sums its couplings to the others by the heat flux, and we gave that sum's delta function a Gaussian's standard deviation of 0.31 meV, which is four spacings of the lower half of the modes. The modes have Bose–Einstein statistics, and the structure is frozen at every temperature. Anharmonicity, the long free paths of sound waves, any electrons' heat and a film's interfaces are left out.", "known_error": "It usually reads low, and it failed its check on changes. For about 35 chalcogenide glasses and films at room temperature, it gave a median of about 0.75 of the measured value, and 0.6 to 1.15 for eight in ten. Most bulk selenides read about 0.7, as did Ge₂Sb₂Te₅, the best-measured film, while one laboratory's films and two Te-rich glasses mostly read high. It followed the changes among bulk Ge–Ga–Se glasses, but among like tellurides it did worse than assuming none. Other temperatures are unchecked, and many such glasses soften or crystallise below 600 K.", "at_300_k_w_per_m_k": 0.12, "along_x_y_and_z_at_300_k_w_per_m_k": [0.133, 0.119, 0.108], "by_temperature_w_per_m_k": {"100 K": 0.113, "150 K": 0.117, "200 K": 0.119, "250 K": 0.12, "300 K": 0.12, "400 K": 0.121, "500 K": 0.121, "600 K": 0.121}}, "run_times": ["r²SCAN+rVV10 relaxation, perturbation theory and Allen–Feldman sums in our DFT code (100 atoms): 2,774 s on 16 vCPUs (AMD EPYC)."]}